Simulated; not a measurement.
{"material": "TiSi", "space_group": "Pnma (62)", "method": "Plane-wave PAW DFT in our DFT code, on a perfect, fully ordered crystal, which may really be disordered, or stable only at another pressure or temperature. The main method, r²SCAN, relaxed it at 0 K within its space group, and searched its primitive cell for a lower electronic or magnetic state. Its Fermi surface is in r²SCAN, PBEsol, LAK (the meta-GGA of Lebeda, Aschebrock and Kümmel) and HSE06, all from that structure and any moments, with no further search. Spin–orbit coupling is left out unless it's named. The interpolated bands were cut into sheets at a row of energies, for a thermal mean at 295 K, and Chambers's formula was summed over the electrons' semiclassical orbits on them, without magnetic breakdown. Except in any section on phonons, the scattering isn't calculated. Every state is assumed to have either the same mean free path λ or the same relaxation time, whose size then cancels from the weak-field Hall coefficient.", "definitions": "The Hall tensor R is that of E = (R B) × J, and is negative for electrons. Its mean is a third of its trace. The Hall density is 1/|eR|, from that mean, and counts the carriers only for a single round pocket. ρλ is the resistivity times an equal path, and its mean is that of the mean conductivity. The Hall mobility is the size of the mean R over the mean resistivity, so in an anisotropic metal it mixes directions. It's left out where the anisotropy is extreme, or puts it above the mobility for every choice of axes. The ballistic conductance is per area of the named plane. x lies along a, y in the plane of a and b, and z at right angles to both.", "tests": "Our tests, as shares of a Hall tensor's largest component (or of 0.5e-10 m³/C, if that is more), for assumed scattering: in the main method, finer meshes and sheets moved about 4,000 metals' tensors at 0 K by a median 0.3%, about one in 100 by over 10%, and the worst by 56%. Our own sum over the triangles stands in for the orbits where the usual sheets failed, where ρλ differs over tenfold between directions, or where the tensors at 0 and 295 K lie very far apart. In PBEsol, VASP with BoltzTraP2 repeated 131 cells of up to 8 atoms within a median 2.5% for equal paths and 5% for equal times, though a tenth were over about 20% off, and the worst 73%. The finer settings moved the mean transverse magnetoresistance at 100 T nm by a median 0.3% of itself and up to 20%, where it's over 0.001%. HSE06's k-mesh is twice as coarse as the others', and neither it nor the phonons' meshes were tested.", "lab_check": "Our Hall coefficients missed their lab check, which was fixed beforehand for equal paths. In 15 nonmagnetic compounds at room temperature, two of them silicides and none an aluminide, the main method's differed from the measured ones by a median 59%, with one sign wrong, and 5 of 14 elements' signs were wrong too. For equal times the compounds' differed by 57%, with no sign wrong. With the phonons' own scattering they differed by 39%, with no sign wrong, in the 14 that gave a value. Most of the measurements are of films or were read off figures, and three doubtful ones were left out. Other studies of three of our worst misses, which we looked for only afterwards, differ from those used by up to tenfold and lie nearer to ours, so these figures may overstate our errors up to twofold.", "series": ["The Si–Ti system: Hall coefficients", "Crystals in Pnma with 4 Si and 4 X in the primitive cell: Hall coefficients"], "doubts": ["Some of these results are doubtful; see the notes after them."], "with_the_phonons'_scattering": {"method": "The linearised Boltzmann equation was solved at 295 K, at each functional's own 0 K lattice and without spin–orbit coupling, with harmonic phonons and their couplings from density-functional perturbation theory. It leaves out thermal expansion, anharmonicity, defects and all other scattering. The mean free path is ρλ over the resistivity, averaged over three axes.", "by_method": {"r²SCAN": {"Hall_coefficient_1e-10_m3_C": {"field along a": -12.4, "field along b": -27.3, "field along c": -0.573, "mean": -13.4}, "resistivity_uohm_cm": {"along a": 21.0, "along b": 20.2, "along c": 20.3, "mean": 20.5}, "mean_free_path_nm": 15.2, "Hall_mobility_cm2_V_s": 66.0, "cell_lengths_A": [6.506, 3.631, 4.99]}}, "the_resistivity's_lab_check": "This method missed its lab check. At room temperature the main method differed from the measured phonon-limited resistivities of 10 compounds by a factor of 1.6 on average (7 too low). Studies of one compound can differ by 70%. It differed from 16 less certain values, most of which include defects' resistance, by a factor of 1.9 on average (15 too low)."}, "Hall_coefficient_at_295_K_for_assumed_scattering_1e-10_m3_C": {"r²SCAN": {"equal_mean_free_paths": {"field along a": -7.99, "field along b": -21.8, "field along c": 1.99, "mean": -9.28}, "equal_relaxation_times": {"field along a": -11.3, "field along b": -25.7, "field along c": -2.88, "mean": -13.3}}, "PBEsol": {"equal_mean_free_paths": {"field along a": -7.78, "field along b": -19.9, "field along c": 1.5, "mean": -8.74}, "equal_relaxation_times": {"field along a": -10.9, "field along b": -22.9, "field along c": -3.8, "mean": -12.5}}, "LAK": {"equal_mean_free_paths": {"field along a": -8.46, "field along b": -22.3, "field along c": 0.231, "mean": -10.2}, "equal_relaxation_times": {"field along a": -12.0, "field along b": -26.6, "field along c": -4.79, "mean": -14.5}}, "HSE06": {"equal_mean_free_paths": {"field along a": -8.59, "field along b": -27.0, "field along c": -1.54, "mean": -12.4}, "equal_relaxation_times": {"field along a": -13.8, "field along b": -33.1, "field along c": -5.66, "mean": -17.5}}}, "its_mean_for_equal_paths": {"sign": "All 4 methods with a value have it negative, though they share that assumption.", "range_across_methods_1e-10_m3_C": 3.66, "as_percent_of_their_mean_size": 36.0}, "from_that_mean": {"r²SCAN": {"sign": "as of electrons", "Hall_density_1e22_per_cm3": 0.673, "Hall_density_per_atom": 0.0991, "Hall_mobility_for_each_nm_of_path_cm2_V_s": 2.98}, "PBEsol": {"sign": "as of electrons", "Hall_density_1e22_per_cm3": 0.714, "Hall_density_per_atom": 0.105, "Hall_mobility_for_each_nm_of_path_cm2_V_s": 2.93}, "LAK": {"sign": "as of electrons", "Hall_density_1e22_per_cm3": 0.613, "Hall_density_per_atom": 0.0903, "Hall_mobility_for_each_nm_of_path_cm2_V_s": 3.2}, "HSE06": {"sign": "as of electrons", "Hall_density_1e22_per_cm3": 0.505, "Hall_density_per_atom": 0.0744, "Hall_mobility_for_each_nm_of_path_cm2_V_s": 3.56}}, "by_band_in_r²SCAN_for_equal_paths": {"about": "The bands near the Fermi level, upwards in energy, but for those with next to no part. Two that a screw axis sticks together on a face of the zone count as one.", "bands": [{"percent_of_the_conductivity": 42.9, "part_of_the_mean_Hall_coefficient_1e-10_m3_C": 16.1}, {"percent_of_the_conductivity": 57.1, "part_of_the_mean_Hall_coefficient_1e-10_m3_C": -25.4}]}, "magnetoresistance": {"about": "The rise of the resistivity in a field, in % and to no finer than 0.001, for equal paths. It depends only on the field times the path. A mean is over fields and currents along x, y and z. These values have no lab check.", "transverse_mean": {"r²SCAN": {"100 T nm": 4.3, "1000 T nm": 130.0}, "PBEsol": {"100 T nm": 4.0, "1000 T nm": 120.0}, "LAK": {"100 T nm": 4.5, "1000 T nm": 130.0}, "HSE06": {"100 T nm": 5.1, "1000 T nm": 150.0}}, "longitudinal_mean": {"r²SCAN": {"100 T nm": 1.8, "1000 T nm": 35.0}, "PBEsol": {"100 T nm": 1.7, "1000 T nm": 34.0}, "LAK": {"100 T nm": 1.9, "1000 T nm": 36.0}, "HSE06": {"100 T nm": 2.2, "1000 T nm": 39.0}}, "in_r²SCAN_at_100_T_nm": {"field along x": {"current along x": 2.0, "current along y": 3.1, "current along z": 4.7}, "field along y": {"current along x": 3.1, "current along y": 1.7, "current along z": 4.7}, "field along z": {"current along x": 5.2, "current along y": 4.9, "current along z": 1.7}}}, "Fermi_surface": {"r²SCAN": {"rho_lambda_1e-16_ohm_m2": {"along a": 32.2, "along b": 29.6, "along c": 31.9, "mean": 31.2}, "mean_speed_1e5_m_s": 3.92, "ballistic_conductance_1e15_S_m2": {"(001)": 0.231, "(100)": 0.235, "(010)": 0.249, "(110)": 0.244, "(101)": 0.238, "(011)": 0.247, "(111)": 0.243}}, "PBEsol": {"rho_lambda_1e-16_ohm_m2": {"along a": 30.7, "along b": 28.8, "along c": 30.2, "mean": 29.9}, "mean_speed_1e5_m_s": 3.68, "ballistic_conductance_1e15_S_m2": {"(001)": 0.243, "(100)": 0.246, "(010)": 0.258, "(110)": 0.253, "(101)": 0.251, "(011)": 0.257, "(111)": 0.253}}, "LAK": {"rho_lambda_1e-16_ohm_m2": {"along a": 33.0, "along b": 29.9, "along c": 32.9, "mean": 31.8}, "mean_speed_1e5_m_s": 4.05, "ballistic_conductance_1e15_S_m2": {"(001)": 0.224, "(100)": 0.23, "(010)": 0.246, "(110)": 0.24, "(101)": 0.232, "(011)": 0.243, "(111)": 0.239}}, "HSE06": {"rho_lambda_1e-16_ohm_m2": {"along a": 36.0, "along b": 32.7, "along c": 35.7, "mean": 34.7}, "mean_speed_1e5_m_s": 4.83, "ballistic_conductance_1e15_S_m2": {"(001)": 0.205, "(100)": 0.209, "(010)": 0.224, "(110)": 0.219, "(101)": 0.213, "(011)": 0.223, "(111)": 0.22}}}, "at_0_K": {"Hall_coefficient_1e-10_m3_C": {"r²SCAN": {"equal_mean_free_paths": {"field along a": -8.0, "field along b": -23.0, "field along c": 0.018, "mean": -10.3}, "equal_relaxation_times": {"field along a": -12.1, "field along b": -27.5, "field along c": -5.03, "mean": -14.9}}}, "largest_change_of_a_component_with_finer_meshes_and_sheets_in_r²SCAN": {"equal_mean_free_paths": {"1e-10_m3_C": 0.027, "percent_of_the_largest_component": 0.1}, "equal_relaxation_times": {"1e-10_m3_C": 0.039, "percent_of_the_largest_component": 0.1}}}, "copper_calculated_likewise": {"Hall_coefficient_at_295_K_1e-10_m3_C": {"with_the_phonons'_scattering": {"r²SCAN": -0.399, "PBEsol": -0.389, "RPBE": -0.477}, "equal_mean_free_paths": {"r²SCAN": -0.357, "PBEsol": -0.358, "LAK": -0.35, "HSE06": -0.375}, "equal_relaxation_times": {"r²SCAN": -0.452, "PBEsol": -0.453, "LAK": -0.444, "HSE06": -0.472}}, "transverse_magnetoresistance_at_100_T_nm_percent": {"r²SCAN": 0.027, "PBEsol": 0.027, "LAK": 0.027, "HSE06": 0.028}}, "structure_in_r²SCAN": {"conventional_cell": {"lengths_A": [6.5063, 3.6314, 4.9895], "angles_deg": [90.0, 90.0, 90.0]}, "primitive_vectors_A": [[6.5063, 0.0, 0.0], [0.0, 3.6314, 0.0], [0.0, 0.0, 4.9895]], "fractional_sites": [["Ti", 0.6759, 0.25, 0.3717], ["Ti", 0.3241, 0.75, 0.6283], ["Ti", 0.8241, 0.75, 0.8717], ["Ti", 0.1759, 0.25, 0.1283], ["Si", 0.544, 0.25, 0.8553], ["Si", 0.456, 0.75, 0.1447], ["Si", 0.956, 0.75, 0.3553], ["Si", 0.044, 0.25, 0.6447]]}, "notes_on_the_results": {"doubts": ["For a field along at least one axis, the Hall coefficient's sign depends on the scattering.", "In r²SCAN its bands' parts of the mean Hall coefficient for equal paths nearly cancel, so unequal scattering could change even its sign."]}, "run_times": ["r²SCAN relaxation of the crystal, with a search for lower electronic states, in our DFT code (8 atoms): 113 s on 16 vCPUs (AMD EPYC).", "r²SCAN Fermi sheets at 295 K, with their orbits in a magnetic field, in our DFT code (8 atoms): 168 s on 16 vCPUs (AMD EPYC).", "r²SCAN Fermi sheets at 0 K, with their orbits in a magnetic field, in our DFT code, 2 runs (8 atoms): 35 to 37 s each on 16 vCPUs (AMD EPYC, Intel Xeon).", "PBEsol Fermi sheets at 295 K, with their orbits in a magnetic field, in our DFT code (8 atoms): 98 s on 16 vCPUs (AMD EPYC).", "LAK Fermi sheets at 295 K, with their orbits in a magnetic field, in our DFT code (8 atoms): 128 s on 16 vCPUs (AMD EPYC).", "HSE06 Fermi sheets at 295 K, with their orbits in a magnetic field, in our DFT code (8 atoms): 121 s on 16 vCPUs (AMD EPYC).", "r²SCAN phonons and their Hall coefficient, in our DFT code (8 atoms): 3,772 s on 32 vCPUs (Intel Xeon)."]}